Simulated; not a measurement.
{"step": "Ni(CH2CHCH2)2* → Ni(CH2CHCH2)* + CH2CHCH2*", "covered_by": "Si*, 18 in the cell, or 15.6 a nm²", "face": "NiSi₂(111)", "about": "Part of a network of reactions for the thermal atomic layer deposition of NiSi2 on itself. The slab was cut from the crystal at rev-vdW-DF2's lattice (a = 5.437 Å), and is 10.9 Å thick, with its lowest 50% of atoms held and Si outermost. In rev-vdW-DF2 it had the lowest surface energy of 18 endings of 9 low-index faces that aren't polar, each in its smallest cell, at chemical potentials midway between those of the film's equilibria with its two neighbouring solids. In rev-vdW-DF2's tests of this slab with Cl, CO and an adatom, a finer k-mesh than the energies' moved an energy of adsorption by up to 0.02 eV (2.5%), a wider cell (where the site was the same) by 0.009 eV (1.1%), and more held layers by 0.01 eV (1.2%), where the percentages are of those energies' mean size.", "method": "Plane-wave PAW DFT in our DFT code. rev-vdW-DF2 made the structures and vibrations, from starts that learned potentials proposed, and r²SCAN+rVV10, optB88-vdW and RPBE are single points on those structures. optB88-vdW is close kin to rev-vdW-DF2, so their agreement shows little. RPBE has no dispersion, so it binds large fragments too weakly, to the slab and to each other. A star marks what is adsorbed. Energies are electronic, with no zero-point energy unless they say so. PET-MAD ran with D3 dispersion. The slab is Ni36Si72, with its lowest 54 atoms held, in a cell of 1.15 nm² by 30 Å, with a dipole correction. Its k-mesh is 2×2 shifted for structures and 3×3 shifted for energies, which are extrapolated from a Gaussian smearing of 0.2 eV. Each energy had a search for lower electronic states. rev-vdW-DF2's also tested for a magnet, and the other methods have spin only where it found one. In a bond or a structure the slab's atoms are marked (s) and the layer's (l), and z is from the slab's highest atom under the layer alone. Atoms count as bonded within 1.22 times the sum of their covalent radii plus 0.1 Å, and hollows of different stacking aren't told apart. Wavenumbers are with the slab held still, so by the reduced mass the stretch of a bond to one of its atoms is too low, by up to about half where that atom is much the lighter. The layer is held still too, so the stretch of a heavy atom's bond to one of its light atoms can be several times too low. The layer serves as the surface. Its atoms stay near their places in the lowest arrangement found in which all touch the slab, and none of the slab's moves by over about 1.8 Å. Each energy is taken against that layer alone. Whatever the equation names is added to the whole layer. Whether such a layer would form, or last at a process's temperature, isn't tested here. Each reactant and product is at its lowest found, in a cell of its own with the whole layer.", "the_layer_alone_in_rev-vdW-DF2": {"copies_by_their_bonds": {"Si to 1 Ni and 3 Si": 9, "Si to 1 Si": 9}, "contacts_of_bonding_length_between_copies": {"Si–Si": 27}}, "search": "The learned potential PET-MAD began 32 scans, and refined the lowest. DFT tried 2 of its lowest paths, and a lower one may exist. Moves between sites are taken to be faster than the step.", "known_errors": ["Against 15 barriers of small molecules on Ru, Rh, Ir and NiAl, derived from measurements (three are those of functionals that match molecular beams, one of them RPBE), the mean absolute error was 0.41 eV (46% of the mean size) in rev-vdW-DF2, 0.50 (55%) in r²SCAN+rVV10, 0.35 (39%) in optB88-vdW and 0.16 (18%) in RPBE. On average rev-vdW-DF2 put the 7 from the gas 0.56 eV (77%) too low, the 5 splittings on the surface 0.29 eV (31%) too low and the 3 recombinations 0.28 eV (22%) too high. In rev-vdW-DF2, 29 differences between them of over 0.2 eV (0.87 on average) were 58% off, and 86% had the right sign. So rev-vdW-DF2 missed our pass mark (0.2 eV and 25%, with differences under 50% off and 85% right in sign). RPBE met it. Trends between faces are barely tested. No measured case had a halogen, a precursor or a large ligand, or was on Mo or a silicide.", "In all 26 whole reactions that were checked against tabulated enthalpies (of metal halides, carbonyls and RuO₄), all four methods put the way from the gaseous precursor to the film too far uphill, by a mean 1.6 to 1.9 eV a molecule (47% to 57% of the mean size). Their spread doesn't show this error, and how it's shared among the steps is unknown.", "That check is of clean faces. Among spectators only two values were checked, water's binding among O on Ru and CO's barrier to burning among O on Rh (with 0.44 of a layer, against the measured 0.5), and the mean absolute error was 0.18 eV (20% of the mean size) in rev-vdW-DF2, 0.33 (37%) in r²SCAN+rVV10, 0.18 (21%) in optB88-vdW and 0.27 (30%) in RPBE. These are too few for a pass.", "A lower arrangement may exist. A fragment that is no step's reactant has seldom had such a start.", "Of 161 random states and tops on covered faces, a search twice as long from another seed found one lower by over 0.1 eV for 29 (18%), by 1.12 eV at most, and only a higher one for 25. It found one for 1 of the 2 that had none.", "In 14 random cases with no spin in the narrower cells, VASP's r²SCAN+rVV10 gave the saddles' heights over their two ends within 0.008 eV of this program's on average (1.0% of their mean size), and 0.04 eV at worst."], "outcome": "The top is a saddle that was converged on DFT's forces, with a negative curvature along its mode. DFT relaxations from its two sides gave the structures before and after it. Those could stop at 0.05 eV/Å, so either may be a shelf and no true minimum.", "top_above_the_reactants_eV": {"covered": {"rev-vdW-DF2": 0.13, "r²SCAN+rVV10": 0.1, "optB88-vdW": 0.14, "RPBE": 0.06, "range": "0.08 eV, 74% of their mean size (0.04 eV without RPBE)"}, "clean": {"rev-vdW-DF2": 0.17, "r²SCAN+rVV10": 0.15, "optB88-vdW": 0.15, "RPBE": 0.08}}, "top_above_the_free_molecule_eV": {"covered": {"rev-vdW-DF2": -1.85, "r²SCAN+rVV10": -1.95, "optB88-vdW": -1.95, "RPBE": -0.48, "range": "1.47 eV, 94% of their mean size (0.10 eV without RPBE)", "signs": "agree"}, "clean": {"rev-vdW-DF2": -2.73, "r²SCAN+rVV10": -3.03, "optB88-vdW": -2.83, "RPBE": -1.44}}, "rise_of_the_top_from_the_clean_face_eV": {"rev-vdW-DF2": 0.89, "r²SCAN+rVV10": 1.08, "optB88-vdW": 0.88, "RPBE": 0.96, "range": "0.20 eV, 21% of their mean size (0.20 eV without RPBE)", "signs": "agree"}, "rates": {"about": "By transition-state theory, at kT/h over the highest in free energy of the top and the two sides, with no tunnelling, diffusion or count of equivalent paths. Where two fragments meet, a constant is per site, and is to be multiplied by both coverages. The adsorbate's atoms vibrate harmonically on a rigid slab, with imaginary modes and those under 50 cm⁻¹ raised to that, which understates the entropy of what is loosely bound. They leave out the layer's own vibrations and the entropy of its arrangements. The products apart have no energy here, so no rise to them is counted.", "°C": [200, 300, 400], "forward": {"rev-vdW-DF2_zero_point_change_to_the_top_eV": -0.02, "rev-vdW-DF2_prefactor_over_the_top_at_300_°C_per_s": "1.0e+13", "log10_rate_constant_per_s": {"rev-vdW-DF2": [11.8, 12.0, 12.2], "r²SCAN+rVV10": [12.1, 12.3, 12.4], "optB88-vdW": [11.7, 12.0, 12.1], "RPBE": [12.5, 12.6, 12.7], "range": [0.8, 0.6, 0.6], "range_without_RPBE": [0.4, 0.3, 0.3]}}, "from_the_gas": {"about": "Of an ideal gas that is trapped at every collision, and then either leaves or takes this step, on 15 sites a nm².", "collisions_per_site_and_s_at_10_Pa": [6800.0, 6200.0, 5700.0], "log10_chance_per_collision": {"rev-vdW-DF2": [0.0, 0.0, 0.0], "r²SCAN+rVV10": [0.0, 0.0, 0.0], "optB88-vdW": [0.0, 0.0, 0.0], "RPBE": [-0.8, -1.4, -1.9], "range": [0.8, 1.4, 1.9], "range_without_RPBE": [0.0, 0.0, 0.0]}}}, "in_rev-vdW-DF2": {"apart": {"Ni(CH2CHCH2)2*": "Ni to 3 Si; C to 1 Si (×2)"}, "along_the_path": {"before": {"eV_against_the_top_on_the_structures_mesh": -0.12, "parting_Ni1–C15_Å": 2.17, "bonded": "Ni to 3 Si; C to 1 Si (×2)"}, "top": {"eV_against_the_top_on_the_structures_mesh": 0.0, "parting_Ni1–C15_Å": 2.71, "bonded": "Ni to 3 Si; C to 1 Si (×2)"}, "after": {"eV_against_the_top_on_the_structures_mesh": -0.34, "parting_Ni1–C15_Å": 4.74, "bonded": "Ni to 4 Si; C to 1 Si (×2)"}}, "at_the_top": {"bonds_to_the_slab_Å": {"Ni1–Si(l)": [2.2, 2.25, 2.35], "C2–Si(l)": [1.93], "C10–Si(l)": [1.95]}, "own_bonds_Å": {"Ni1–C5": 2.16, "C2–C5": 1.5, "Ni1–C7": 2.08, "C5–C7": 1.39, "C10–C13": 1.5, "C13–C15": 1.35}, "bader_charge_e": -1.46, "bader_charges_e": {"Ni1": -0.14, "C2": -0.61, "C5": -0.09, "C7": -0.14, "C10": -0.6, "C13": -0.04, "C15": -0.09}, "work_function_eV": {"the_layer_alone": 4.77, "with_it": 4.05}, "wavenumbers_cm-1": "50i 72 97 105 109 130 154 169 185 210 241 315 386 388 416 471 516 662 668 684 697 843 865 878 906 909 968 990 1019 1059 1099 1152 1159 1231 1277 1364 1381 1387 1396 1493 1581 2907 2923 2978 2991 3012 3025 3036 3061 3113 3119", "structure_Å": "Ni1 0.00 0.00 3.77; C2 2.57 -1.66 4.36; H3 2.59 -2.74 4.58; H4 3.54 -1.24 4.66; C5 1.42 -0.99 5.05; H6 0.75 -1.65 5.62; C7 1.39 0.38 5.28; H8 2.23 1.00 4.96; H9 0.75 0.81 6.05; C10 -2.38 -1.86 4.77; H11 -2.12 -2.87 5.13; H12 -3.48 -1.81 4.70; C13 -1.80 -0.79 5.64; H14 -1.12 -1.11 6.43; C15 -2.02 0.54 5.49; H16 -2.74 0.92 4.76; H17 -1.58 1.27 6.16; Si(l) 0.45 -0.49 1.67; Si(l) 0.45 1.85 2.55; Si(l) -1.60 -1.54 3.02; Si(l) 2.45 -1.51 2.44"}}, "run_times": ["a search for a fragment's layers with the learned potential PET-MAD (129 atoms): 3,088 s on 16 vCPUs (AMD EPYC).", "anneals by molecular dynamics, and relaxations with a learned potential, and not DFT (126 atoms): 99 s on one shared H100.", "relaxations with a learned potential, and not DFT (126 atoms): 1 s on one shared H100.", "rev-vdW-DF2 relaxation of a slab in our DFT code, 2 runs (126 atoms): 67 to 89 s each on 16 vCPUs (AMD EPYC).", "rev-vdW-DF2 single point on a slab in our DFT code, with a search for lower electronic states, 4 runs (126 to 143 atoms): 62 to 595 s each on 16 vCPUs (AMD EPYC, Intel Xeon).", "a search for a fragment's poses with the learned potential PET-MAD (143 atoms): 1,849 s on 16 vCPUs (AMD EPYC).", "a search for a step's saddles with the learned potential PET-MAD (143 atoms): 2,737 s on 16 vCPUs (AMD EPYC).", "rev-vdW-DF2 search for a saddle and its ends in our DFT code, with the learned potential PET-MAD choosing the steps (143 atoms): 1,109 s on 16 vCPUs (AMD EPYC).", "r²SCAN+rVV10 single point on a slab in our DFT code, with a search for lower electronic states, 2 runs (126 to 143 atoms): 221 to 443 s each on 16 vCPUs (AMD EPYC, Intel Xeon).", "optB88-vdW single point on a slab in our DFT code, with a search for lower electronic states, 2 runs (126 to 143 atoms): 77 to 143 s each on 16 vCPUs (AMD EPYC, Intel Xeon).", "RPBE single point on a slab in our DFT code, with a search for lower electronic states, 2 runs (126 to 143 atoms): 53 s each on 16 vCPUs (AMD EPYC).", "rev-vdW-DF2 force constants of an adsorbate by finite differences in our DFT code, 3 runs (143 atoms): 973 to 2,586 s each on 16 vCPUs (Intel Xeon)."]}